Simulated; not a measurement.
{"formula": "YTiBO5", "space_group": "C2/c", "property": "large polarons", "method": {"name": "r²SCAN, by Fröhlich's model and Feynman's solution of it, from the band masses, the Born charges and the vibrations at Γ", "program": "dft", "known_error": "In our tests on six simple semiconductors and halides, the electrons' coupling lay within 20% of the value that follows from measurements in five (listed by Devreese, arXiv:cond-mat/0004497) and was half of it in CuCl (whose measured phonon we took from memory), and holes, edges of d or f bands and compounds of Pb, Bi or Po weren't tested."}, "notes": ["Masses are in electron masses, at the polar phonons' energy from each band edge, and α is the Fröhlich coupling. The model leaves out short-range forces, which can trap a carrier whatever its α.", "Here k is in the reciprocal vectors of the cell that is given.", "The remaining notes are on the crystal's structure and ground state.", "In a wide-gap oxide of Ti, V, Nb, Ta, Mo or W, the gap in r²SCAN is typically 0 to 15% below the measured edge of absorption, by our tests."], "caution": "Some of these results are doubtful; see the notes after them.", "structure": {"cell": {"a": 6.247, "b": 8.375, "c": 6.775, "beta": 112.21}, "sites": [["Y", "4e", 0, 0.3424, 0.25], ["Ti", "4a", 0, 0, 0], ["B", "4e", 0, 0.6815, 0.25], ["O", "4e", 0, 0.0827, 0.25], ["O", "8f", 0.1044, 0.2181, 0.6277], ["O", "8f", 0.1717, 0.4279, 0.909]], "relaxed_in": "r²SCAN", "starting_structure": "a calculated one from the Alexandria database"}, "values": {"electron_frohlich_coupling": null, "electron_polaron_binding_meV": null, "electron_polaron_mass_m_e": null, "hole_frohlich_coupling": null, "hole_polaron_binding_meV": null, "hole_polaron_mass_m_e": null, "mean_longitudinal_polar_phonon_meV": null}, "ground_state": {"method": "r²SCAN", "program": "dft", "energy_above_hull_meV_per_atom": 79, "magnetic_order": "none"}, "notes_on_the_results": {"notes": ["A vibration at Γ is imaginary, at 85i cm⁻¹, so the crystal would distort. That vibration's kinetic energy is 51% Y, 27% O and 20% Ti.", "ε∞ is 4.77. What follows is for the undistorted crystal, and leaves out any vibration that stays imaginary with the long wave's own field. By the others, 1/ε∞ − 1/ε₀, as a mean over directions, is 0.177. The longitudinal polar modes that screen most lie between 52 and 123 meV. Of all this, only ε∞ counts as a value.", "Electrons, at Γ: the conductivity mass is 1.5, and α uses ⟨√m⟩² = 2.0. Summed over the polar modes, α is 3.23, and with a mean phonon of 86 meV the length √(ħ/2mω) is 4.8 Å. The polaron is bound by 290 meV, and its mass is 3.9. With the band's anisotropy, the coupling is taken to add to the polaron's mass as α = 4.07 would in a round band. By direction and band, the masses run from about 0.70 to 4.9 or more, so one mass stands for them only roughly. So heavy a carrier, with so short a length, may really be a small polaron, which this model doesn't describe. None of these numbers for the electrons counts as a value, since the crystal would distort.", "Holes, at a point near k = (0.25, 0, −0.11): the conductivity mass is 2.6, and α uses ⟨√m⟩² = 2.9. Summed over the polar modes, α is 3.89, and with a mean phonon of 87 meV the length √(ħ/2mω) is 3.9 Å. The polaron is bound by 357 meV, and its mass is 6.8. So heavy a carrier, with so short a length, may really be a small polaron, which this model doesn't describe. None of these numbers for the holes counts as a value, since the crystal would distort, and since in r²SCAN another valley at Γ, or a flat stretch of the band, lies within 0.05 eV of their edge, and the model leaves that out."]}, "run_times": {"this_property": ["r²SCAN DFPT Γ-point phonons, permittivity and Born charges with their ground state (16 atoms, 63 k-points, further k-points of its own for the field's response): 45 s on 16 vCPUs (Intel Xeon).", "r²SCAN single point with band energies, 2 runs (16 atoms, 63 k-points): 7 s (bands at 105 k-points) and 15 s (bands at 197 k-points) on 16 vCPUs (Intel Xeon).", "r²SCAN single point with band energies, 3 runs (16 atoms, 63 k-points): from 6 s (bands at 1 k-point) to 8 s (bands at 5 k-points) on 4 vCPUs (Intel Xeon), summing to 21 s.", "Together these used 19 vCPU-minutes."]}}